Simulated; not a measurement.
{"formula": "ThOs4P12", "space_group": "Im-3", "property": "Bader charges", "method": {"name": "r²SCAN, with Bader's analysis of the density", "program": "our DFT code", "known_error": "In our tests on over 100 crystals, our DFT code's and VASP's mean charges of an element differed by 0.01 e in the median, and by about 0.3 e at most, in perchlorates, where our DFT code's match a calculation with all the electrons."}, "notes": ["A Bader charge is not an oxidation state: in a salt it's usually smaller, and in an alloy it also counts how the atoms share the space.", "Our own script averages the atoms' charges, and gives any maximum of the density on a bond between two like atoms of a non-metal or metalloid to those atoms.", "The values leave out spin–orbit coupling."], "caution": "The crystal's structure or ground state is in some doubt; see the notes after the results.", "values": {"mean_charges_e": {"Th": 2.08, "Os": 0.02, "P": -0.18}, "mean_basin_volumes_Å3": {"Th": 19.7, "Os": 16.2, "P": 15.1}}, "structure": {"cell": {"a": 8.102}, "sites": [["Th", "2a", 0, 0, 0], ["Os", "8c", 0.25, 0.25, 0.25], ["P", "24g", 0, 0.1436, 0.3551]], "relaxed_in": "r²SCAN", "starting_structure": "a calculated one from the Alexandria database"}, "ground_state": {"method": "r²SCAN", "program": "our DFT code", "energy_above_hull_meV_per_atom": 0, "magnetic_order": "none"}, "notes_on_the_results": {"notes": ["The remaining notes are on the crystal's structure and ground state.", "In r²SCAN, a gap as narrow as this crystal's is often half the real one, or less."]}, "run_times": {"this_property": ["Our DFT code, r²SCAN single point with Bader charges (17 atoms, 6×6×6 k-mesh): 38 s on 4 vCPUs (Intel Xeon)."]}}